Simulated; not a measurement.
{"stack_from_the_bottom_up": "Ta-terminated rock-salt TaN(111) | Cu(111)", "subject": "The electrical resistance and the adhesion of a clean, sharp join of two conductors, as at the floor of a via in a chip's wiring.", "series": ["Sharp joins of Cu and rock-salt TaN (what changes is their faces or their orientation, and with those the strains of the match)", "Sharp joins with Ta-terminated rock-salt TaN(111) (what changes is the other conductor, and with it the match of the lattices)", "Sharp joins with Cu(111) (what changes is the other conductor, and with it the match of the lattices)"], "method": {"structure": "Plane-wave PAW r²SCAN in our DFT code, at 0 K, with a smooth cutoff centred on 510 eV and no spin–orbit coupling. The slab has 137 atoms and 74 Å², with vacuum beyond it and a dipole correction. Its crystals share one plane lattice, at which each bulk was relaxed along the normal. Each lead's outer planes keep that bulk's spacing, and the upper ones move as one block. The rest was relaxed with 12 k-points in the plane and 0.2 eV of Gaussian smearing, without spin.", "search": "The learned potentials PET-MAD-XS and PET-MAD proposed forms, in 405 relaxations and short anneals. Those varied each crystal's translation and twin, and the number of each lead's atoms at its face (by whole formula units), which come from or go to its bulk. 2 of 2 independent searches ended within 0.01 J/m² of PET-MAD's lowest. r²SCAN relaxed 6 forms, and the lowest that kept both leads' crystals whole is given. The faces, their terminations and orientation, and the repeat were chosen, and not searched. The interfaces were kept sharp, so mixing and reaction weren't tried. A separate search, which let N move, follows the structure.", "resistance": "Landauer transmission at zero bias between two semi-infinite perfect crystals, from plane-wave PAW DFT in our DFT code, in r²SCAN, PBEsol, LAK (the meta-GGA of Lebeda, Aschebrock and Kümmel) and PBEsol+SOC (with spin–orbit coupling), all on one structure. The junction's potential comes from a slab of 283 atoms, with about 15 Å or more of each crystal, k-points that span 38 Å or more, a Gaussian smearing of 0.1 eV and no search for lower electronic states. Each crystal's potential comes from a bulk run of its own. The plane waves fade out smoothly around 510 eV in r²SCAN, 480 eV in PBEsol, 570 eV in LAK and 480 eV in PBEsol+SOC. The conductance per area, G, is averaged over the electrons' energies at 300 K, with the atoms at rest, and is summed over 74 inequivalent k-points in r²SCAN, on a fixed mesh of 12×12. With G₁ and G₂ the perfect crystals' ballistic conductances, the specific resistance is 1/G − (1/G₁ + 1/G₂)/2, a formula that takes the arriving electrons' directions to be randomised. 1 fΩ m² is 10⁻¹⁵ Ω m².", "adhesion": "The work of adhesion parts two materials. A bare lead is left with a perfect, pure face, for which any atoms come from or go to its bulk. Each half keeps the stack's plane lattice, and was shaken and relaxed by r²SCAN, with no search for reconstructions. The energies are single points with 24 k-points and 0.15 eV of smearing, extrapolated to none, each with a search for lower electronic states, which tries other magnetic orders in r²SCAN only. PBEsol and RPBE use r²SCAN's structures, scaled evenly to their own mean volume of the two leads."}, "checks_and_errors": {"resistance": "This method missed its lab check. On sharp joins of 27 pairs of elemental metals, the main method differed from the resistances measured in cold, mostly sputtered multilayers by a factor of 1.8 on average, with 16 too high, and several off by over threefold. A magnet counted by a quarter of the sum of its two spins' resistances. Without the 4 pairs that mix most in those samples the mean factor was 1.6. Where two pairs' measurements differ by over 75%, it ordered them rightly 83% of the time. Through a layer of h-BN it was many orders of magnitude under the one measurement, whose transferred sheet may not have been in clean contact. We found no usable measurement for a conducting liner, a residue or a compound's join. As a second code, SIESTA with TBtrans repeated 88 of our smaller junctions in PBEsol, on the same structures and by the same formula. Of those, 53 had a liner or residue, and 81 were drawn at random. It gave no result on 2 more. It hadn't finished 2 more. Our DFT code's whole resistance differed from SIESTA's by a median 1.9%, and by at most 17%.", "adhesion": "Works of adhesion missed our lab check, on 12 similar pairs, nearly all with Cu. Clean cells at 0 K differed from the measurements, most of which were made hot, by 99% of their size on average (10 too high).", "our_tests_of_these_stacks": "In 12 stacks, longer leads with refined k-points moved the resistance by under 4%, but by 9% through graphene. In eight, denser k-points moved the work by under 1%. Relaxing 4 Å more of each lead moved the work by up to 3%, and the resistance by up to 4% in six joins and by 5, 9 and 21% through three crystalline films. In 12 joins drawn at random, a search of twice the effort from another seed found a form over 0.01 J/m² lower once, by 0.02 J/m². Another orientation can change both values far more. ", "limits": "A real join is often rough, mixed or contaminated. A small repeat has no widely spaced misfit dislocations, and fixes the crystals' orientation and strain. Rock-salt TaN is an exception to that test of the relaxed depth. The given work keeps TaN's Ta face ideal, both in the stack and bare, though the bare face is only a local minimum. "}, "layers_in_r²SCAN": {"lower TaN": {"crystal": "rock salt", "surface_cells": 9, "principal_strains_in_the_plane_percent": [-1.1, -1.1], "strain_along_the_normal_percent": 1.7}, "upper Cu": {"crystal": "fcc", "surface_cells": 13, "principal_strains_in_the_plane_percent": [1.2, 1.2], "strain_along_the_normal_percent": -0.8, "least_angle_between_its_closest_rows_of_metal_atoms_and_those_of_the_crystal_below_deg": 14}, "atoms_added_to_the_lower_and_the_upper_lead's_perfect_face": [0, 0]}, "resistance": {"by_method": {"r²SCAN": {"conductance_per_fOhm_m2": 0.4609, "perfect_crystal's_ballistic_conductance_per_fOhm_m2": {"lower TaN": 1.69, "upper Cu": 1.11}, "percent_of_channels_reflected": {"lower TaN": 72.7, "upper Cu": 58.5}, "percent_that_must_reflect_for_want_of_a_channel_at_the_same_wavevector_of_this_cell": {"lower TaN": 34.0, "upper Cu": 0.0}, "change_in_the_resistance_on_every_other_k_point_percent": 1.3}, "PBEsol": {"conductance_per_fOhm_m2": 0.4771, "perfect_crystal's_ballistic_conductance_per_fOhm_m2": {"lower TaN": 1.69, "upper Cu": 1.11}, "percent_of_channels_reflected": {"lower TaN": 71.8, "upper Cu": 57.0}, "percent_that_must_reflect_for_want_of_a_channel_at_the_same_wavevector_of_this_cell": {"lower TaN": 34.0, "upper Cu": 0.0}, "change_in_the_resistance_on_every_other_k_point_percent": 0.6}, "LAK": {"conductance_per_fOhm_m2": 0.4542, "perfect_crystal's_ballistic_conductance_per_fOhm_m2": {"lower TaN": 1.68, "upper Cu": 1.11}, "percent_of_channels_reflected": {"lower TaN": 73.0, "upper Cu": 59.2}, "percent_that_must_reflect_for_want_of_a_channel_at_the_same_wavevector_of_this_cell": {"lower TaN": 34.0, "upper Cu": 0.0}, "change_in_the_resistance_on_every_other_k_point_percent": 1.8}, "PBEsol+SOC": {"conductance_per_fOhm_m2": 0.4599, "perfect_crystal's_ballistic_conductance_per_fOhm_m2": {"lower TaN": 1.6, "upper Cu": 1.11}, "percent_of_channels_reflected": {"lower TaN": 71.2, "upper Cu": 58.6}, "percent_that_must_reflect_for_want_of_a_channel_at_the_same_wavevector_of_this_cell": {"lower TaN": 31.0, "upper Cu": 0.0}, "change_in_the_resistance_on_every_other_k_point_percent": 0.4}}, "range_across_methods_as_percent_of_their_mean": 7.5, "what_it_adds_to_a_via_of_10_by_10_nm_in_r²SCAN_ohm": 14.2, "specific_resistance_if_the_join_scattered_every_electron_at_random_from_r²SCAN's_leads_fOhm_m2": 0.746, "from_a_separate_search_with_only_the_TaN's_outer_two_planes_free": {"form": "It's that search's lowest form with whole leads, and its interface may differ from the given form's.", "atoms_added_to_the_lower_and_the_upper_lead's_perfect_face": [0, 0]}}, "adhesion": {"lower TaN | upper Cu": {"work_of_adhesion_J_m2": {"r²SCAN": 3.99, "PBEsol": 4.25, "RPBE": 3.27}, "work_functions_of_the_parted_faces_in_r²SCAN_eV": {"lower half": 4.94, "upper half": 4.8}}}, "other_low_forms": [{"r²SCAN_energy_over_the_given_form_J_m2": 0.008}], "bonds_and_charges_in_r²SCAN": {"lower TaN | upper Cu": {"spacing_of_the_two_first_layers_A": 2.2, "their_ranges_of_heights_A": [0.26, 0.48], "pairs_of_the_two_materials": {"N-Cu": {"shortest_A": 3.5}, "Ta-Cu": {"shortest_A": 2.48, "within_3.32_A": {"per_nm2": 50.2, "mean_A": 2.83}}}, "atoms_at_the_interface": {"lower TaN": {"Ta": {"atoms": 9, "mean_bader_charge_e": 1.26}}, "upper Cu": {"Cu": {"atoms": 13, "mean_bader_charge_e": -0.25}}}}, "the leads' deeper relaxed planes": {"lower TaN": {"N": {"atoms": 18, "mean_bader_charge_e": -1.84}, "Ta": {"atoms": 18, "mean_bader_charge_e": 1.84}}, "upper Cu": {"Cu": {"atoms": 26, "mean_bader_charge_e": 0.0}}}, "net_bader_charge_e_per_nm2": {"lower TaN": 4.5, "upper Cu": -4.5}}, "notes": ["These values are for the TaN's ideal Ta face. The lowest form that we found with N moved out from beneath such a face (2 N, where each plane has 9 sites) is 0.26 J/m² lower in r²SCAN (6% of that interface's work). Its resistance in fΩ m² is 1.72 in r²SCAN, 1.6 in PBEsol and 1.77 in LAK. Parting that form where it has such N takes 3.04 J/m² in r²SCAN, counted to bare TaN that keeps the moved N, and not to the ideal bare face, which mostly lies higher."], "structure": {"about": "The relaxed slab. Its first 27 atoms and its next 26 are perfect crystal, which the lower and the upper lead continue.", "cell_A": [[9.2216, 0.0, 0.0], [-4.6108, 7.9861, 0.0], [0.0, 0.0, 33.0]], "atoms_A": [["N", 4.611, 2.662, 9.083], ["N", 3.074, 5.324, 9.083], ["N", 6.148, 0.0, 9.083], ["N", -1.537, 2.662, 9.083], ["N", -3.074, 5.324, 9.083], ["N", 0.0, 0.0, 9.083], ["N", 1.537, 2.662, 9.083], ["N", 0.0, 5.324, 9.083], ["N", 3.074, 0.0, 9.083], ["Ta", 3.074, 1.775, 7.791], ["Ta", 1.537, 4.437, 7.791], ["Ta", 0.0, 7.099, 7.791], ["Ta", 6.148, 1.775, 7.791], ["Ta", 4.611, 4.437, 7.791], ["Ta", 3.074, 7.099, 7.791], ["Ta", 0.0, 1.775, 7.791], ["Ta", -1.537, 4.437, 7.791], ["Ta", -3.074, 7.099, 7.791], ["N", 3.074, 3.549, 6.5], ["N", 1.537, 6.211, 6.5], ["N", 4.611, 0.887, 6.5], ["N", 6.148, 3.549, 6.5], ["N", 4.611, 6.211, 6.5], ["N", 7.685, 0.887, 6.5], ["N", 0.0, 3.549, 6.5], ["N", -1.537, 6.211, 6.5], ["N", 1.537, 0.887, 6.5], ["Cu", 6.469, 3.212, 23.938], ["Cu", -0.27, 2.598, 23.938], ["Cu", 2.213, 1.984, 23.938], ["Cu", 4.696, 1.369, 23.938], ["Cu", 7.179, 0.755, 23.938], ["Cu", 0.44, 0.141, 23.938], ["Cu", -1.688, 7.512, 23.938], ["Cu", 0.794, 6.898, 23.938], ["Cu", 3.277, 6.284, 23.938], ["Cu", 5.76, 5.669, 23.938], ["Cu", -0.979, 5.055, 23.938], ["Cu", 1.504, 4.441, 23.938], ["Cu", 3.986, 3.827, 23.938], ["Cu", 5.051, 2.803, 25.986], ["Cu", 7.533, 2.188, 25.986], ["Cu", 0.794, 1.574, 25.986], ["Cu", 3.277, 0.96, 25.986], ["Cu", 5.76, 0.345, 25.986], ["Cu", 3.632, 7.717, 25.986], ["Cu", -3.107, 7.103, 25.986], ["Cu", -0.624, 6.489, 25.986], ["Cu", 1.858, 5.874, 25.986], ["Cu", 4.341, 5.26, 25.986], ["Cu", -2.398, 4.646, 25.986], ["Cu", 0.085, 4.031, 25.986], ["Cu", 2.568, 3.417, 25.986], ["Ta", 3.038, 7.187, 15.571], ["Ta", 6.144, 1.779, 15.536], ["Ta", 4.682, 4.419, 15.573], ["Ta", -3.075, 7.101, 15.4], ["Ta", -0.056, 1.727, 15.572], ["Ta", -1.597, 4.368, 15.572], ["Ta", -0.021, 7.175, 15.573], ["Ta", 3.16, 1.764, 15.572], ["Ta", 1.541, 4.427, 15.655], ["N", 7.629, 0.93, 14.191], ["N", 6.14, 3.484, 14.189], ["N", 4.403, 6.118, 14.305], ["N", 1.554, 1.111, 14.301], ["N", 0.02, 3.562, 14.368], ["N", -1.353, 6.082, 14.304], ["N", 4.666, 0.919, 14.19], ["N", 3.056, 3.567, 14.363], ["N", 1.529, 6.184, 14.377], ["Ta", 1.54, 7.855, 12.897], ["Ta", 4.492, 2.726, 12.884], ["Ta", 2.943, 5.251, 12.945], ["Ta", -4.557, 7.961, 13.209], ["Ta", -1.424, 2.732, 12.886], ["Ta", -3.084, 5.388, 13.213], ["Ta", -1.589, 7.945, 13.211], ["Ta", 1.526, 2.811, 12.945], ["Ta", 0.137, 5.26, 12.947], ["N", 6.146, 1.774, 11.857], ["N", 4.691, 4.577, 11.77], ["N", 3.234, 7.1, 11.773], ["N", 0.075, 1.635, 11.761], ["N", -1.617, 4.584, 11.782], ["N", -3.076, 7.098, 11.881], ["N", 2.987, 1.633, 11.775], ["N", 1.538, 4.432, 11.397], ["N", -0.158, 7.105, 11.768], ["Ta", 4.628, 0.907, 10.419], ["Ta", 3.214, 3.47, 10.523], ["Ta", 1.535, 6.367, 10.521], ["Ta", 7.656, 0.894, 10.418], ["Ta", 6.157, 3.53, 10.42], ["Ta", 4.723, 6.279, 10.389], ["Ta", 1.538, 0.755, 10.389], ["Ta", -0.143, 3.475, 10.522], ["Ta", -1.65, 6.278, 10.391], ["Cu", 1.513, 4.454, 18.132], ["Cu", 3.77, 3.433, 17.786], ["Cu", 6.284, 3.257, 17.727], ["Cu", -0.482, 3.003, 17.787], ["Cu", 1.787, 2.015, 17.722], ["Cu", 4.789, 1.182, 17.728], ["Cu", 7.341, 0.916, 17.728], ["Cu", 0.348, 0.001, 17.651], ["Cu", -1.729, 7.694, 17.653], ["Cu", 1.279, 6.908, 17.794], ["Cu", 3.498, 5.889, 17.725], ["Cu", -3.263, 5.646, 17.655], ["Cu", -0.723, 5.439, 17.725], ["Cu", 0.054, 4.08, 19.971], ["Cu", 2.56, 3.369, 19.97], ["Cu", 5.057, 2.763, 19.847], ["Cu", 7.505, 2.221, 19.846], ["Cu", 0.687, 1.564, 19.821], ["Cu", 3.237, 1.011, 19.768], ["Cu", 5.813, 0.371, 19.851], ["Cu", 3.632, 7.654, 19.766], ["Cu", -3.094, 7.109, 19.765], ["Cu", -0.569, 6.605, 19.828], ["Cu", 1.925, 5.892, 19.977], ["Cu", 4.425, 5.172, 19.829], ["Cu", -2.325, 4.673, 19.769], ["Cu", -1.351, 3.625, 21.917], ["Cu", 1.138, 2.996, 21.928], ["Cu", 3.652, 2.382, 21.917], ["Cu", 6.121, 1.786, 21.91], ["Cu", -0.633, 1.152, 21.882], ["Cu", 1.858, 0.555, 21.855], ["Cu", -0.271, 7.953, 21.885], ["Cu", 2.229, 7.336, 21.918], ["Cu", 4.708, 6.696, 21.857], ["Cu", -2.035, 6.094, 21.857], ["Cu", 0.437, 5.497, 21.93], ["Cu", 2.954, 4.851, 21.931], ["Cu", 5.436, 4.237, 21.886]]}, "forms_with_N_moved_into_an_interface": {"method": "A separate search moved N from the plane just beneath the Ta face into the interface, and left vacancies. An N counts as moved if it ends beyond the outer Ta plane's mean height. In 225 relaxations, the learned potentials PET-MAD-XS and PET-MAD varied how many moved, their places and the crystals' translation. r²SCAN relaxed their lowest form for 4 counts of moved N. N wasn't taken from deeper planes or dissolved in a neighbour, so a lower form may well exist, and no barrier was calculated. The single points, transmissions and partings are made as for the given form, and the last two only where this one is lower.", "r²SCAN_energy_over_the_lowest_ideal_form_on_the_relaxations'_k_points_J_m2": {"1 N": -0.13, "2 N": -0.27, "3 N": -0.06, "4 N": 0.09}, "the_lowest": {"form": "At lower TaN | upper Cu, 2 N, for a plane's 9, lie 1.0 Å beyond the mean height of the TaN's outer Ta plane, and 2.0 to 2.1 Å from the nearest atom (Cu) of the other material.", "single_point_energy_over_the_given_form_J_m2": {"r²SCAN": -0.26, "PBEsol": -0.18, "RPBE": -0.22}, "work_of_adhesion_with_the_moved_N_left_on_the_TaN_J_m2": {"lower TaN | upper Cu": {"r²SCAN": 3.04, "PBEsol": 3.27, "RPBE": 2.28}}, "notes": ["Its work is counted to a bare face that keeps that N, whereas the given form's is counted to the ideal one. So it can be the smaller though this stack is lower, and a cut that takes the N from the TaN wasn't tried.", "The TaN's distortion and the other material's face can change too, so the changes in energy and resistance needn't be the moved N's alone."], "structure": {"about": "The relaxed slab. Its first 27 atoms and its next 26 are perfect crystal, which the lower and the upper lead continue.", "cell_A": [[9.2216, 0.0, 0.0], [-4.6108, 7.9861, 0.0], [0.0, 0.0, 33.0]], "atoms_A": [["N", 4.611, 2.662, 9.083], ["N", 3.074, 5.324, 9.083], ["N", 6.148, 0.0, 9.083], ["N", -1.537, 2.662, 9.083], ["N", -3.074, 5.324, 9.083], ["N", 0.0, 0.0, 9.083], ["N", 1.537, 2.662, 9.083], ["N", 0.0, 5.324, 9.083], ["N", 3.074, 0.0, 9.083], ["Ta", 3.074, 1.775, 7.791], ["Ta", 1.537, 4.437, 7.791], ["Ta", 0.0, 7.099, 7.791], ["Ta", 6.148, 1.775, 7.791], ["Ta", 4.611, 4.437, 7.791], ["Ta", 3.074, 7.099, 7.791], ["Ta", 0.0, 1.775, 7.791], ["Ta", -1.537, 4.437, 7.791], ["Ta", -3.074, 7.099, 7.791], ["N", 3.074, 3.549, 6.5], ["N", 1.537, 6.211, 6.5], ["N", 4.611, 0.887, 6.5], ["N", 6.148, 3.549, 6.5], ["N", 4.611, 6.211, 6.5], ["N", 7.685, 0.887, 6.5], ["N", 0.0, 3.549, 6.5], ["N", -1.537, 6.211, 6.5], ["N", 1.537, 0.887, 6.5], ["Cu", 4.351, 7.03, 24.001], ["Cu", -2.388, 6.416, 24.001], ["Cu", 0.095, 5.802, 24.001], ["Cu", 2.578, 5.187, 24.001], ["Cu", 5.061, 4.573, 24.001], ["Cu", -1.678, 3.959, 24.001], ["Cu", 0.805, 3.344, 24.001], ["Cu", 3.287, 2.73, 24.001], ["Cu", 5.77, 2.116, 24.001], ["Cu", 8.253, 1.501, 24.001], ["Cu", 1.514, 0.887, 24.001], ["Cu", 3.997, 0.273, 24.001], ["Cu", 1.869, 7.645, 24.001], ["Cu", 2.933, 6.621, 26.048], ["Cu", 5.415, 6.006, 26.048], ["Cu", -1.323, 5.392, 26.048], ["Cu", 1.159, 4.778, 26.048], ["Cu", 3.642, 4.163, 26.048], ["Cu", 6.125, 3.549, 26.048], ["Cu", -0.614, 2.935, 26.048], ["Cu", 1.869, 2.32, 26.048], ["Cu", 4.351, 1.706, 26.048], ["Cu", 6.834, 1.092, 26.048], ["Cu", 0.095, 0.478, 26.048], ["Cu", -2.033, 7.849, 26.048], ["Cu", 0.45, 7.235, 26.048], ["Ta", 3.068, 7.09, 15.48], ["Ta", 6.175, 1.774, 15.471], ["Ta", 4.599, 4.406, 15.471], ["Ta", -3.087, 7.145, 15.534], ["Ta", 0.051, 1.756, 15.531], ["Ta", -1.55, 4.451, 15.474], ["Ta", 0.004, 7.091, 15.478], ["Ta", 3.036, 1.733, 15.531], ["Ta", 1.537, 4.438, 15.48], ["N", 7.766, 0.873, 14.206], ["N", 6.146, 3.545, 16.527], ["N", 4.641, 6.26, 14.215], ["N", 1.536, 0.873, 14.236], ["N", 0.029, 3.491, 14.216], ["N", -1.57, 6.276, 14.207], ["N", 4.547, 0.881, 14.214], ["N", 3.03, 3.48, 14.208], ["N", 1.535, 6.208, 16.522], ["Ta", 1.538, 7.841, 13.134], ["Ta", 4.752, 2.734, 13.124], ["Ta", 2.952, 5.388, 13.129], ["Ta", 0.092, 0.044, 12.825], ["Ta", 7.544, 2.736, 13.124], ["Ta", 6.147, 5.154, 13.128], ["Ta", 2.981, 0.045, 12.826], ["Ta", 1.536, 2.547, 12.852], ["Ta", 0.121, 5.39, 13.128], ["N", 6.147, 1.715, 11.776], ["N", 4.569, 4.458, 11.786], ["N", 3.059, 7.088, 11.751], ["N", -0.152, 1.871, 11.71], ["N", -1.496, 4.457, 11.786], ["N", -3.072, 6.9, 11.707], ["N", 3.223, 1.873, 11.71], ["N", 1.537, 4.432, 11.747], ["N", 0.015, 7.091, 11.751], ["Ta", 4.639, 0.881, 10.387], ["Ta", 3.111, 3.599, 10.382], ["Ta", 1.536, 6.205, 10.367], ["Ta", 7.655, 0.884, 10.387], ["Ta", 6.147, 3.546, 10.384], ["Ta", 4.579, 6.174, 10.387], ["Ta", 1.536, 0.878, 10.508], ["Ta", -0.032, 3.6, 10.382], ["Ta", -1.506, 6.168, 10.387], ["Cu", 3.927, 0.44, 17.743], ["Cu", 1.702, 7.784, 17.798], ["Cu", 4.562, 7.028, 17.744], ["Cu", -2.16, 6.404, 17.817], ["Cu", 0.085, 5.577, 17.802], ["Cu", 2.802, 5.287, 17.807], ["Cu", 5.216, 4.692, 18.03], ["Cu", -1.647, 3.783, 18.036], ["Cu", 0.707, 3.186, 17.745], ["Cu", 3.2, 2.925, 17.808], ["Cu", 5.607, 2.191, 18.026], ["Cu", 8.151, 1.33, 17.811], ["Cu", 1.534, 0.891, 17.692], ["Cu", -2.035, 7.86, 19.87], ["Cu", 0.409, 7.214, 19.85], ["Cu", 2.947, 6.683, 19.853], ["Cu", 5.458, 6.069, 19.954], ["Cu", -1.291, 5.361, 19.929], ["Cu", 1.217, 4.748, 19.853], ["Cu", 3.668, 4.2, 19.925], ["Cu", 6.131, 3.551, 20.045], ["Cu", -0.57, 2.879, 19.955], ["Cu", 1.877, 2.31, 19.867], ["Cu", 4.291, 1.708, 19.949], ["Cu", 6.803, 1.095, 19.924], ["Cu", 0.117, 0.489, 19.869], ["Cu", -3.445, 7.46, 21.965], ["Cu", -0.966, 6.835, 21.945], ["Cu", 1.52, 6.216, 21.922], ["Cu", 3.996, 5.616, 21.959], ["Cu", -2.733, 5.007, 21.99], ["Cu", -0.238, 4.372, 21.961], ["Cu", 2.227, 3.755, 21.946], ["Cu", 4.691, 3.139, 21.99], ["Cu", 7.209, 2.517, 21.991], ["Cu", 0.469, 1.908, 21.966], ["Cu", 2.925, 1.295, 21.964], ["Cu", 5.413, 0.676, 21.958], ["Cu", 7.909, 0.074, 21.945]]}}}, "run_times": ["r²SCAN relaxation of a bulk crystal, in our DFT code, 2 runs (1 to 2 atoms): 4 to 6 s each on 8 vCPUs (AMD EPYC).", "r²SCAN relaxation of the bulk crystals on their common plane lattice, in our DFT code (2 atoms): 28 s on 16 vCPUs (AMD EPYC).", "search for the stack's forms with the learned potentials PET-MAD-XS and PET-MAD, 4 runs (137 atoms): 613 to 1,206 s each on 16 vCPUs (AMD EPYC, Intel Xeon).", "r²SCAN relaxation of the stack, in our DFT code, 3 runs (137 atoms): 42 to 60 s each on one H200.", "r²SCAN relaxation of the stack, in our DFT code, 8 runs (135 to 137 atoms): 573 to 2,529 s each on 16 vCPUs (AMD EPYC, Intel Xeon).", "r²SCAN single point of a strained bulk crystal, in our DFT code (1 atoms): 21 s on 16 vCPUs (AMD EPYC).", "r²SCAN single point, in our DFT code, 4 runs (65 to 137 atoms): 32 to 82 s each on one H200.", "r²SCAN relaxation of one of the parted halves, in our DFT code, 2 runs (65 to 72 atoms): 9 to 22 s each on one H200.", "PBEsol relaxation of a bulk crystal, in our DFT code (2 atoms): 12 s on 16 vCPUs (AMD EPYC).", "PBEsol relaxation of a bulk crystal, in our DFT code (1 atoms): 6 s on 8 vCPUs (AMD EPYC).", "PBEsol single point, in our DFT code, 3 runs (65 to 137 atoms): 15 to 47 s each on one H200.", "RPBE relaxation of a bulk crystal, in our DFT code (2 atoms): 11 s on 16 vCPUs (AMD EPYC).", "RPBE relaxation of a bulk crystal, in our DFT code (1 atoms): 6 s on 8 vCPUs (AMD EPYC).", "RPBE single point, in our DFT code, 3 runs (65 to 137 atoms): 16 to 47 s each on one H200.", "r²SCAN transmission in our DFT code, 2 runs (283 atoms): 150 to 155 s each on one H200.", "PBEsol transmission in our DFT code (283 atoms): 152 s on one H200.", "LAK transmission in our DFT code (283 atoms): 170 s on one H200.", "transmission in our DFT code, with no result as it ran out of memory: 161 s on one H200.", "PBEsol+SOC transmission in our DFT code, in which at least one calculation stopped for want of memory, 2 runs: 7 to 8 s each on 32 vCPUs (AMD EPYC, Intel Xeon).", "PBEsol+SOC transmission in our DFT code, 2 runs (256 to 283 atoms): 1,178 to 1,519 s each on one H100.", "search for forms with N moved into an interface with the learned potentials PET-MAD-XS and PET-MAD (137 atoms): 456 s on 16 vCPUs (Intel Xeon).", "r²SCAN relaxation of the stack, in our DFT code, 4 runs (137 atoms): 39 to 56 s each on one H100.", "r²SCAN single point, in our DFT code (137 atoms): 94 s on one H100.", "PBEsol single point, in our DFT code (137 atoms): 55 s on one H100.", "RPBE single point, in our DFT code (137 atoms): 52 s on one H100.", "r²SCAN relaxation of one of the parted halves, in our DFT code, 2 runs (65 to 72 atoms): 12 to 18 s each on one H100.", "r²SCAN single point, in our DFT code, 2 runs (65 to 72 atoms): 922 to 2,681 s each on 16 vCPUs (Intel Xeon).", "PBEsol single point, in our DFT code, 2 runs (65 to 72 atoms): 269 to 847 s each on 16 vCPUs (AMD EPYC, Intel Xeon).", "RPBE single point, in our DFT code, 2 runs (65 to 72 atoms): 489 to 1,322 s each on 16 vCPUs (Intel Xeon).", "r²SCAN transmission in our DFT code, 3 runs (256 to 283 atoms): 164 to 170 s each on one H100.", "PBEsol transmission in our DFT code, 2 runs (256 to 283 atoms): 157 to 164 s each on one H100.", "LAK transmission in our DFT code, 2 runs (256 to 283 atoms): 196 to 198 s each on one H100.", "r²SCAN single point, in our DFT code, 2 runs (137 atoms): 1,862 to 2,250 s each on 32 vCPUs (AMD EPYC).", "transmission in our DFT code, with no result as it ran out of memory: 183 s on one H100."]}